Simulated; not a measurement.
{"formula": "Y2Cu2Sn", "space_group": "Immm", "property": "electric field gradients and quadrupole couplings", "method": {"name": "r²SCAN", "program": "dft", "known_error": "In our tests on 74 crystals, none a known magnet or with a U, 83 quadrupole couplings lay typically 10% from the measured ones, but small ones can be far off, and in four salts with nearly degenerate d orbitals Fe's Mössbauer splittings were mostly 1.6 to 3 times too large."}, "notes": ["The gradients are for atoms at rest. Vzz is the tensor's principal value of largest size. A coupling is the size of eQVzz/h, for the isotope's tabulated quadrupole moment Q (Stone, IAEA, INDC(NDS)-0833, 2021).", "Spin–orbit coupling is left out, which can move the gradients at and beside Sn. In our tests it moved some heavy elements' by next to nothing, and Bi's in Bi₂Se₃ by over half.", "The gradients are those of the magnetic state, whose order, uneven filling of the orbitals or slight distortion can give a site a gradient or an asymmetry that the structure's symmetry forbids. Where it makes a site's atoms differ, the largest is given. An NQR line leaves out the hyperfine field of that order, which would split it."], "caution": "Some of these results are doubtful; see the notes after them.", "structure": {"cell": {"a": 4.219, "b": 5.757, "c": 8.674}, "sites": [["Y", "4i", 0, 0, 0.2964], ["Cu", "4g", 0, 0.2907, 0], ["Sn", "2b", 0, 0.5, 0.5]], "relaxed_in": "r²SCAN", "starting_structure": "a calculated one from the Alexandria database"}, "values": {"sites": {"Y": {"Vzz_1e21_V_per_m2": -2.66, "asymmetry": 0.84}, "Cu": {"Vzz_1e21_V_per_m2": 2.33, "asymmetry": 0.79, "Vzz_axis": "along c", "isotope": "63Cu", "quadrupole_coupling_size_MHz": 12.4, "highest_NQR_line_MHz": 6.8}, "Sn": {"Vzz_1e21_V_per_m2": 0.87, "asymmetry": 0.27}}}, "ground_state": {"method": "r²SCAN", "program": "dft", "energy_above_hull_meV_per_atom": 78, "magnetic_order": "ferromagnetic", "kind_of_order_is_decided_in_this_method": false}, "notes_on_the_results": {"notes": ["By Löwdin's projections, Cu's d orbitals hold 9.71 electrons, and dxy + dx²−y² − (dxz + dyz)/2 − dz² is +0.01, with z along the axis of Vzz. These counts move charge from anions to cations, so they compare only between sites with like neighbours, and to about 0.03 electron. A positive imbalance makes Vzz more positive, but uneven p orbitals, which aren't counted, often outweigh it.", "At Y and Sn, a coarser mesh of k-points may change the gradient by up to a quarter, or by 0.04 × 10²¹ V/m² where it is small.", "Where the asymmetry is near 1, Vzz's sign and axis say little.", "The remaining notes are on the crystal's structure and ground state.", "Another structure of this formula, one from Alexandria in space group Cmmm, lies 36 meV per atom below the crystal.", "The magnetic order is undecided, since the lowest states are too close to rank with confidence. DFT often gives a metal weak moments that the real one lacks, so this one's may not be real."]}, "run_times": {"this_property": ["r²SCAN single point with electric field gradients, 2 runs (5 atoms, spin-polarised): 35 s (1,944 k-points) and 91 s (4,000 k-points) on 16 vCPUs (Intel Xeon).", "r²SCAN single point (5 atoms, 864 k-points, spin-polarised): 66 s on 4 vCPUs (Intel Xeon).", "Together these used 38 vCPU-minutes."]}}